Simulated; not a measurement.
{"formula": "AlP", "crystal": "AlP", "space_group": "F-43m", "property": "how much a point defect lowers the lattice thermal conductivity", "of": {"defect": "B on Al's site", "site": "4a (0, 0, 0)", "charge": 0, "unpaired_electrons": 0, "guest's_distance_from_that_site_in_r²SCAN_Å": 0.0, "masses_amu": {"B": 10.8, "Al": 27.0}, "1e20_per_cm3_as_percent_of_the_atoms": 0.2}, "series": ["Defects on Al's site in AlP, at a charge of 0, as scatterers of heat", "B on Al's site in AlP, at each charge, as a scatterer of heat", "B on Al's site in different crystals, at a charge of 0, as a scatterer of heat"], "method": {"programs": "VASP 6.6.1 for the forces, phono3py 4.13 for three-phonon scattering and the Boltzmann equation, FourPhonon 1.3 for four-phonon scattering, and our own scripts for the sum over the three lowest branches, isotope scattering (by Tamura's formula), relaxations, force constants and T-matrix", "steps": ["The defect's spin and starting structure were taken from a separate search of ours in VASP, among several structures. By that search's energies in r²SCAN, set against HSE06's band edges, this is its stable charge for Fermi levels from 0 to 2.28 eV above the valence-band top, in a gap of 2.28 eV.", "It was relaxed in r²SCAN in supercells of 64 and 216 sites, and from r²SCAN's structure in HSE06 and in PBEsol in 64, each at that method's own lattice constants. Since one k-point can distort a defect in the small supercell, r²SCAN relaxed it there with 4 symmetric ones, and the force that one alone then leaves was taken out of the other two methods' relaxations. Its distances and stretching constants are given for the large supercell in r²SCAN, and for the small one in the other two.", "In each of those, force constants were calculated for the guest and its first neighbours, and for any far-moved or spin-bearing atoms and their neighbours, by moves of ±0.02 Å, with symmetry used for equivalent atoms. In r²SCAN's small supercell that was done for the nearest 17 atoms, out to about the second neighbours, and every method takes the outer ones' part from there. HSE06 and PBEsol take the change from the small supercell to the large one from r²SCAN. Further out, to about 11 Å, the change in the force constants comes from the defect's strain and the pure crystal's third-order constants.", "Each phonon's rate of scattering is the T-matrix's, which holds to all orders for one defect in an endless crystal (after Mingo and others, 2010). It's averaged over the defect's orientations, multiplied by the concentration, and added to the phonon's other rates. A rate that is given for a frequency is a weighted mean over the phonons within about 12% of it, each scaled to it as the fourth power (or within about 20% and as the square, for the pure crystal's). So near a sharp resonance it can be far from the rate at that very frequency. Mass and bonds interfere, so their separate parts don't add up to the whole. A resonance here is a frequency at which one scattering channel's phase shift rises through an odd multiple of π/2, where that channel scatters as strongly as it can. It may be sharp or very broad, and is counted only if the shift goes on by at least 0.1π before it falls back. The shifts are found with the crystal's spectrum smoothed over about 0.2% of its highest frequency, so a resonance that needs a sharper feature of that spectrum, such as a flat band's edge, isn't counted. In 200 tests on coarser grids of frequencies and wavevectors, 96% gave the same result within 3%. In the others the lowest resonance moved by up to 60%, or was found on only one grid.", "The pure crystal was relaxed in each method, at 0 K and with no thermal expansion. HSE06's was relaxed in r²SCAN with the hybrid's change in the forces and stress added, as found in a supercell of 64 atoms.", "Its harmonic force constants come from moving each atom by ±0.02 Å, in r²SCAN in a supercell of 216 atoms. HSE06's and PBEsol's are those, plus the method's own difference from r²SCAN in 64 atoms. Each supercell has one k-point, away from Γ, and a cutoff of 420 eV. The dipoles' long-range part has VASP's Born charges in PBEsol, and the electronic permittivity in r²SCAN from our DFT code. It's multiplied by 1.00 in HSE06 and 0.90 in PBEsol, as fitted to their distant force constants.", "Its third- and fourth-order constants were fitted to the forces in small, randomly shaken supercells, in r²SCAN and in PBEsol. HSE06 has no fit of its own. It takes r²SCAN's, with the third order multiplied by 1.00, the ratio of the two methods' cubic forces in one shaken supercell.", "The conductivity is the lattice's alone, with three-phonon, four-phonon and natural isotope scattering, and is a mean over directions unless one is named. Relaxation times were summed over a mesh of 29,791 wavevectors, except in the three lowest branches, which our own script summed over 6,000 distinct ones that crowd towards Γ. There the three- and four-phonon rates are interpolated, with the three-phonon ones near Γ calculated on meshes two and four times as fine. For longer waves than were calculated, both are taken to fall as the square of the frequency. What the full solution of the Boltzmann equation adds to the relaxation times' result was taken from a mesh of 9,261 wavevectors, and the tunnelling between branches was added."], "known_error": "This method missed our pass mark against measurements at 300 K. For 11 impurities that give few free carriers, r²SCAN's added thermal resistivity is typically off by a factor of 1.6, either way, where the mark was 1.5. The worst three are off by 2.5 to 3, and the conductivity itself typically by 22%. Of 21 pairs of their samples that differ clearly, 15 are in the right order. A twelfth impurity gave no result. The change in the force constants is cut off beyond the nearest atoms, in every method alike. Against r²SCAN's own forces for a frozen sound wave, on ten dopants, that put the bonds' part of the scattering off by about 10% in the middle of the acoustic band, and by a typical factor of 1.5 (2.7 at worst) at the lowest frequencies tested, either way. Against published calculations of 12 defects, r²SCAN's added resistivity is within 40% for nine. For three shallow dopants it's about two to four times smaller than theirs, which we haven't explained."}, "results": {"r²SCAN": {"mean_conductivity_at_300_K_W_per_m_K": {"pure": 107, "1e17 per cm³": 107, "1e18 per cm³": 107, "1e19 per cm³": 100, "1e20 per cm³": 71.9, "1e21 per cm³": 35.3}, "defects_per_cm3_that_lower_it_by": {"a tenth": 1.6e+19, "half": 2.9e+20}, "with_1e20_defects_per_cm3": {"fall_at_300_K_percent": 33, "added_thermal_resistivity_at_300_K_m_K_per_kW": 4.6, "conductivity_at_300_K_with_part_of_the_scattering_W_per_m_K": {"the change of mass alone": 92.5, "the change of the bonds alone": 76.6}, "other_conductivities_W_per_m_K": {"at 200 K": {"pure": 195, "with_defects": 113}, "at 400 K": {"pure": 73.8, "with_defects": 53.9}, "at 600 K": {"pure": 44.3, "with_defects": 35.8}, "with boundaries that limit free paths to 20 nm, at 300 K": {"pure": 14.5, "with_defects": 11.6}, "with boundaries that limit free paths to 100 nm, at 300 K": {"pure": 37.5, "with_defects": 25.1}, "with boundaries that limit free paths to 1000 nm, at 300 K": {"pure": 76.3, "with_defects": 47.5}}, "below_which_half_of_the_heat_is_carried_by_relaxation_times_at_300_K": {"frequency_THz": {"pure": 3.4}, "free_path_nm": {"pure": 190}}, "mean_scattering_rates_of_phonons_at_300_K_per_ns": {"1 THz": {"by_the_defects": 0.05, "by_their_mass_alone": 0.012, "by_their_bonds_alone": 0.036, "in_the_pure_crystal": 2.7}, "1.5 THz": {"by_the_defects": 0.29, "by_their_mass_alone": 0.062, "by_their_bonds_alone": 0.2, "in_the_pure_crystal": 5.5}, "2 THz": {"by_the_defects": 1.1, "by_their_mass_alone": 0.21, "by_their_bonds_alone": 0.8, "in_the_pure_crystal": 6.9}, "3 THz": {"by_the_defects": 9.4, "by_their_mass_alone": 1.5, "by_their_bonds_alone": 7.3, "in_the_pure_crystal": 25}, "4 THz": {"by_the_defects": 45, "by_their_mass_alone": 7.5, "by_their_bonds_alone": 37, "in_the_pure_crystal": 40}, "6 THz": {"by_the_defects": 110, "by_their_mass_alone": 33, "by_their_bonds_alone": 89, "in_the_pure_crystal": 56}}}, "lowest_resonance": {"frequency_THz": 6.6}, "the_guest's_neighbours": [{"to": "4 P", "distance_Å": 2.08, "stretching_constant_eV_per_Å2": 4.2}], "Al's_neighbours_in_the_pure_crystal": [{"to": "4 P", "distance_Å": 2.37, "stretching_constant_eV_per_Å2": 6.3}], "principal_stiffnesses_against_moving_that_atom_alone_eV_per_Å2": {"B": [10.7, 10.7, 10.7], "Al in the pure crystal": [11.3, 11.3, 11.3]}}, "HSE06": {"mean_conductivity_at_300_K_W_per_m_K": {"pure": 107, "1e17 per cm³": 107, "1e18 per cm³": 106, "1e19 per cm³": 99.7, "1e20 per cm³": 71.3, "1e21 per cm³": 34.3}, "defects_per_cm3_that_lower_it_by": {"a tenth": 1.6e+19, "half": 2.8e+20}, "with_1e20_defects_per_cm3": {"fall_at_300_K_percent": 33, "added_thermal_resistivity_at_300_K_m_K_per_kW": 4.7, "conductivity_at_300_K_with_part_of_the_scattering_W_per_m_K": {"the change of mass alone": 92.5, "the change of the bonds alone": 75.8}, "other_conductivities_W_per_m_K": {"at 200 K": {"pure": 194, "with_defects": 111}, "at 400 K": {"pure": 73.2, "with_defects": 53.3}, "at 600 K": {"pure": 44.3, "with_defects": 35.7}, "with boundaries that limit free paths to 20 nm, at 300 K": {"pure": 14.3, "with_defects": 11.4}, "with boundaries that limit free paths to 100 nm, at 300 K": {"pure": 36.7, "with_defects": 24.4}, "with boundaries that limit free paths to 1000 nm, at 300 K": {"pure": 75.0, "with_defects": 46.5}}, "below_which_half_of_the_heat_is_carried_by_relaxation_times_at_300_K": {"frequency_THz": {"pure": 3.2}, "free_path_nm": {"pure": 220}}, "mean_scattering_rates_of_phonons_at_300_K_per_ns": {"1 THz": {"by_the_defects": 0.057, "by_their_mass_alone": 0.012, "by_their_bonds_alone": 0.043, "in_the_pure_crystal": 2.7}, "1.5 THz": {"by_the_defects": 0.33, "by_their_mass_alone": 0.063, "by_their_bonds_alone": 0.24, "in_the_pure_crystal": 5.5}, "2 THz": {"by_the_defects": 1.3, "by_their_mass_alone": 0.22, "by_their_bonds_alone": 0.95, "in_the_pure_crystal": 6.8}, "3 THz": {"by_the_defects": 11, "by_their_mass_alone": 1.5, "by_their_bonds_alone": 8.6, "in_the_pure_crystal": 24}, "4 THz": {"by_the_defects": 48, "by_their_mass_alone": 7.8, "by_their_bonds_alone": 41, "in_the_pure_crystal": 42}, "6 THz": {"by_the_defects": 110, "by_their_mass_alone": 35, "by_their_bonds_alone": 94, "in_the_pure_crystal": 55}}}, "lowest_resonance": {"frequency_THz": 6.6}, "the_guest's_neighbours": [{"to": "4 P", "distance_Å": 2.08, "stretching_constant_eV_per_Å2": 4.6}], "Al's_neighbours_in_the_pure_crystal": [{"to": "4 P", "distance_Å": 2.37, "stretching_constant_eV_per_Å2": 6.5}], "principal_stiffnesses_against_moving_that_atom_alone_eV_per_Å2": {"B": [11.6, 11.6, 11.6], "Al in the pure crystal": [11.4, 11.4, 11.4]}}, "PBEsol": {"mean_conductivity_at_300_K_W_per_m_K": {"pure": 84.3, "1e17 per cm³": 84.2, "1e18 per cm³": 83.8, "1e19 per cm³": 79.9, "1e20 per cm³": 60.2, "1e21 per cm³": 29.9}, "defects_per_cm3_that_lower_it_by": {"a tenth": 2.2e+19, "half": 3.7e+20}, "with_1e20_defects_per_cm3": {"fall_at_300_K_percent": 29, "added_thermal_resistivity_at_300_K_m_K_per_kW": 4.7, "conductivity_at_300_K_with_part_of_the_scattering_W_per_m_K": {"the change of mass alone": 76.4, "the change of the bonds alone": 63.6}, "other_conductivities_W_per_m_K": {"at 200 K": {"pure": 153, "with_defects": 94.8}, "at 400 K": {"pure": 57.6, "with_defects": 44.6}, "at 600 K": {"pure": 34.6, "with_defects": 29.2}, "with boundaries that limit free paths to 20 nm, at 300 K": {"pure": 12.0, "with_defects": 9.7}, "with boundaries that limit free paths to 100 nm, at 300 K": {"pure": 28.6, "with_defects": 20.0}, "with boundaries that limit free paths to 1000 nm, at 300 K": {"pure": 57.2, "with_defects": 38.4}}, "below_which_half_of_the_heat_is_carried_by_relaxation_times_at_300_K": {"frequency_THz": {"pure": 2.6}, "free_path_nm": {"pure": 310}}, "mean_scattering_rates_of_phonons_at_300_K_per_ns": {"1 THz": {"by_the_defects": 0.08, "by_their_mass_alone": 0.015, "by_their_bonds_alone": 0.061, "in_the_pure_crystal": 3.0}, "1.5 THz": {"by_the_defects": 0.48, "by_their_mass_alone": 0.08, "by_their_bonds_alone": 0.36, "in_the_pure_crystal": 6.0}, "2 THz": {"by_the_defects": 2.0, "by_their_mass_alone": 0.29, "by_their_bonds_alone": 1.5, "in_the_pure_crystal": 7.8}, "3 THz": {"by_the_defects": 21, "by_their_mass_alone": 2.5, "by_their_bonds_alone": 18, "in_the_pure_crystal": 37}, "4 THz": {"by_the_defects": 73, "by_their_mass_alone": 13, "by_their_bonds_alone": 67, "in_the_pure_crystal": 71}, "6 THz": {"by_the_defects": 130, "by_their_mass_alone": 47, "by_their_bonds_alone": 110, "in_the_pure_crystal": 87}}}, "lowest_resonance": {"frequency_THz": 6.1}, "the_guest's_neighbours": [{"to": "4 P", "distance_Å": 2.07, "stretching_constant_eV_per_Å2": 4.7}], "Al's_neighbours_in_the_pure_crystal": [{"to": "4 P", "distance_Å": 2.37, "stretching_constant_eV_per_Å2": 6.3}], "principal_stiffnesses_against_moving_that_atom_alone_eV_per_Å2": {"B": [11.1, 11.1, 11.1], "Al in the pure crystal": [10.8, 10.8, 10.8]}}}, "agreement": "At 300 K, 1e20 of these defects per cm³ lower the mean conductivity by 33% in r²SCAN, 33% in HSE06 and 29% in PBEsol. So the methods agree closely on the added resistivity, whose largest value is 1.03 times the smallest. Beside that of the Al that it replaces, the guest's mean stiffness is 5% lower in r²SCAN, 2% higher in HSE06 and 3% higher in PBEsol, so they disagree on that change's sign. In every method the change of the bonds alone scatters more than that of mass. The lowest resonance is at 6.6 THz in r²SCAN, 6.6 THz in HSE06 and 6.1 THz in PBEsol.", "structure": {"host": {"cell_in_Å": {"r²SCAN": {"a": 5.473}, "HSE06": {"a": 5.47}, "PBEsol": {"a": 5.471}}, "sites_in_r²SCAN": [["Al", "4a", 0.0, 0.0, 0.0], ["P", "4c", 0.25, 0.25, 0.25]], "starting_structure": "a measured one from the Crystallography Open Database"}, "the_guest's_place_in_r²SCAN_as_fractions_of_the_cell": [0.0, 0.0, 0.0], "nearby_atoms_in_r²SCAN_in_Å_from_the_guest_with_x_along_a_and_y_in_the_plane_of_a_and_b": [["B", 0.0, 0.0, 0.0], ["P", 1.2, 1.2, 1.2], ["P", -1.2, -1.2, 1.2], ["P", -1.2, 1.2, -1.2], ["P", 1.2, -1.2, -1.2], ["Al", 2.67, 2.67, -0.01], ["Al", -2.67, -2.67, -0.01], ["Al", -2.67, -0.01, -2.67], ["Al", 0.01, 2.67, -2.67], ["Al", 2.67, -0.01, 2.67], ["Al", 0.01, -2.67, 2.67], ["Al", 2.67, -2.67, 0.01], ["Al", -0.01, -2.67, -2.67], ["Al", 2.67, 0.01, -2.67], ["Al", -2.67, 2.67, 0.01], ["Al", -2.67, 0.01, 2.67], ["Al", -0.01, 2.67, 2.67]]}, "notes": {"on all the methods": ["These values are for this defect alone, spread at random, with no clusters or precipitates. The higher concentrations may be far more than the crystal can dissolve.", "Spin–orbit coupling is left out.", "In r²SCAN, the added resistivity at 1e20 per cm³ changes by 0.12% without the finest mesh of wavevectors, by relaxation times, and by under 0.1% if the second neighbours' own force constants come from the strain alone.", "The pure crystal's own force constants and scattering rates were calculated once beforehand, in 86 core-hours, which the runs below leave out."]}, "run_times": ["r²SCAN relaxation in VASP, 2 runs (64 to 216 atoms): 261 to 730 s each on 32 vCPUs (AMD EPYC, Intel Xeon).", "r²SCAN relaxation in VASP (64 atoms): 51 s on 16 vCPUs (AMD EPYC).", "r²SCAN force constants in VASP (64 atoms): 461 s on 16 vCPUs (Intel Xeon).", "the change in the force constants, and the supercell's stability, 4 runs: 1 to 2 s each on 4 vCPUs (AMD EPYC, Intel Xeon).", "r²SCAN force constants in VASP, 2 runs (216 atoms): 1,212 to 1,298 s each on 32 vCPUs (AMD EPYC).", "the T-matrix, and the Boltzmann equation in phono3py, 3 runs: 361 to 423 s each on 16 vCPUs (AMD EPYC).", "the scattering's phase shifts, for any resonances, 3 runs: 70 to 100 s each on 16 vCPUs (AMD EPYC, Intel Xeon).", "HSE06 relaxation in VASP (64 atoms): 265 s on 16 vCPUs (AMD EPYC).", "HSE06 force constants in VASP (64 atoms): 759 s on 16 vCPUs (AMD EPYC).", "PBEsol relaxation in VASP (64 atoms): 49 s on 16 vCPUs (AMD EPYC).", "PBEsol force constants in VASP (64 atoms): 136 s on 16 vCPUs (AMD EPYC)."]}